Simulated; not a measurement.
{"formula": "Sr3Zn4", "space_group": "Cmcm", "property": "relaxed structure and formation energy", "method": {"name": "r²SCAN", "program": "dft", "known_error": "On alloys and other crystals with few anions or none in our tests, it missed measured formation enthalpies by 0.05 eV per atom and volumes by 1.5% on average. Its competing phases and elements may have used any of our builds. Put on one zero, their energies agreed within 0.13 meV per atom in nine of ten, but about one magnetic run in fifty ended in another state."}, "notes": ["The hull is built from a list of measured and predicted phases of these elements, in the same method. Most of those were relaxed by a learned potential and then loosely by DFT, which in a few left the potential's cell as it was.", "The states at the Fermi level are averaged over about 0.1 eV.", "A label such as Sr1 counts that element's sites, in the structure's order.", "The formation energy is relative to fcc Sr (ferromagnetic in r²SCAN, unlike the real metal; the moments lower that metal by about 8 meV per Sr atom) and hcp Zn."], "values": {"formation_energy_eV_per_atom": -0.202, "energy_above_hull_meV_per_atom": 18, "cohesive_energy_eV_per_atom": 1.81, "band_gap_eV": 0.0, "states_at_fermi_level_per_eV_per_atom": 0.69, "unenhanced_sommerfeld_coefficient_mJ_per_K2_per_mol_of_atoms": 1.62, "density_g_per_cm3": 4.56, "volume_Å3_per_atom": 27.3, "magnetic_order": "none", "dimensions_of_bonding": 3, "is_polar": false, "nearest_neighbours_Å": {"Zn–Zn": 2.64, "Sr–Zn": 3.19}, "neighbours": {"Sr1": "9 Zn at 3.19 to 3.65 Å and 6 Sr (2 at 3.93 and 4 at 3.95 Å)", "Sr2": "9 Zn (7 at 3.30 to 3.45 and 2 at 3.86 Å) and 5 Sr (2 at 3.82, 1 at 3.93 and 2 at 3.95 Å)", "Zn1": "4 Zn at 2.64 Å and 8 Sr (2 at 3.38, 2 at 3.65 and 4 at 3.86 Å) [icosahedron]", "Zn2": "2 Zn at 2.80 Å (122° apart) and 7 Sr (2 at 3.19, 4 at 3.30 and 1 at 3.51 Å)", "Zn3": "4 Zn (3 at 2.64 and 1 at 2.80 Å) and 6 Sr at 3.32 to 3.47 Å"}, "lowest_mixture_of_other_formulas": [{"formula": "SrZn", "space_group": "Pnma", "share_of_atoms": 0.571, "formation_energy_eV_per_atom": -0.201, "structure_is_from": "the Materials Project"}, {"formula": "SrZn2", "space_group": "Imma", "share_of_atoms": 0.429, "formation_energy_eV_per_atom": -0.246, "structure_is_from": "the Materials Project"}], "energy_above_that_mixture_meV_per_atom": 18}, "structure": {"cell": {"a": 4.577, "b": 11.466, "c": 14.569}, "sites": [["Sr", "4c", 0, 0.0254, 0.25], ["Sr", "8f", 0, 0.263, 0.6045], ["Zn", "4a", 0, 0, 0], ["Zn", "4c", 0, 0.3314, 0.25], ["Zn", "8f", 0, 0.449, 0.0814]], "relaxed_in": "r²SCAN", "before_relaxation": {"source": "a calculated one from the Alexandria database", "space_group": "Cmcm", "cell": {"a": 4.48, "b": 11.667, "c": 15.106}, "sites": [["Sr", "4c", 0, 0.0103, 0.25], ["Sr", "8f", 0, 0.2735, 0.6041], ["Zn", "4a", 0, 0, 0], ["Zn", "4c", 0, 0.3101, 0.25], ["Zn", "8f", 0, 0.4401, 0.083]]}}, "notes_on_the_results": {"notes": ["DFT reaches this structure both by itself and after a learned potential has taken the relaxation's first steps. No distortion of lower symmetry was looked for, except any that an order of spins or orbitals brings, so the crystal may be unstable against one.", "Another structure of this formula, one built by analogy with a form of Sr₃Ga₄, in space group Immm, lies 13 meV per atom below the crystal. That structure has a formation energy of −0.216 eV per atom and 28.9 Å³ per atom, and is listed with 7 atoms in its primitive cell. On its own mesh of k-points, that structure's gap is zero in r²SCAN.", "The relaxed crystal is itself among the listed phases, one from Alexandria.", "No lower state came from starting with parallel or opposed spins."]}, "run_times": {"relaxation_and_ground_state": ["The learned potential PET-MAD, first guess at the structure, which DFT may not use (14 atoms): 14 s on 4 vCPUs (Intel Xeon).", "r²SCAN single point, 12 runs: from 12 s (14 atoms, 96 k-points, light settings) to 11 min (14 atoms, 96 k-points, spin-polarised, light settings) on 4 vCPUs, summing to 36 min.", "r²SCAN relaxation, 2 runs (14 atoms): 21 s (120 k-points, 5 steps) and 84 s (40 k-points, spin-polarised, 6 steps) on 4 vCPUs.", "r²SCAN single point with band energies (14 atoms, 180 k-points, bands at 124 k-points): 20 s on 16 vCPUs (AMD EPYC).", "Together these used 2.6 vCPU-hours."]}}